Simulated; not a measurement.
{"formula": "CsCu2F7", "space_group": "C2/c", "property": "refractive index and optical absorption", "method": {"name": "r²SCAN by independent particles, moved to HSE06's gap, without excitons, local fields, phonons or spin–orbit coupling", "program": "dft"}, "notes": ["The onsets share the error of HSE06's gap. In our one test on a compound with trivalent Cu, Ag or Au, the mixed-valent AgO, HSE06's gap was a few tenths of an eV narrower than the measured one, though it often overstates other metals' gaps between d levels.", "Coordinates of k are in the reciprocal axes of the conventional cell.", "The remaining notes are on the crystal's structure and ground state.", "In our tests on oxides and fluorides of Cu or Ag that is beyond divalent, the gap in r²SCAN was typically 45 to 65% narrower than HSE06's, which may itself be too wide."], "caution": "Some of these results are doubtful; see the notes after them.", "values": {"refractive_index_at_long_wavelengths": 1.7, "electronic_permittivity": 2.87, "refractive_index_at_589_nm": 1.76, "refractive_index_at_589_nm_by_polarisation": {"perpendicular to the ab plane": 1.63, "along b": 1.8, "along a": 1.83}, "birefringence_at_long_wavelengths": 0.188, "birefringence_at_589_nm": 0.201, "abbe_number": 13, "onset_of_direct_absorption_at_1_per_μm_eV": 3.41, "onset_above_band_gap_eV": 0.07, "onset_of_direct_absorption_at_10_per_μm_eV": 3.48, "direct_absorption_at_589_nm_per_μm": 0, "efficiency_of_an_ideal_solar_cell_0.5_μm_thick_by_direct_absorption_percent": 1.7}, "structure": {"cell": {"a": 10.828, "b": 10.242, "c": 6.382, "beta": 119.38}, "sites": [["Cs", "4e", 0, 0.1935, 0.25], ["Cu", "8f", 0.1774, 0.3922, 0.8717], ["F", "4e", 0, 0.6806, 0.25], ["F", "8f", 0.1271, 0.4753, 0.4859], ["F", "8f", 0.1529, 0.0453, 0.0131], ["F", "8f", 0.2285, 0.2517, 0.7733]], "relaxed_in": "r²SCAN", "starting_structure": "a guess, made by putting other elements into another crystal's structure, and relaxing or resizing it with learned potentials"}, "ground_state": {"method": "r²SCAN", "program": "dft", "energy_above_hull_meV_per_atom": 66, "magnetic_order": "none"}, "notes_on_the_results": {"notes": ["The shift to HSE06's gap, of 2.17 eV, is probably set by d or f levels. It would then be false for the other transitions, and this spectrum far from the real one.", "Every transition is moved up by 2.17 eV, which makes the least direct gap 3.37 eV, as in HSE06. The band gap in HSE06 is 3.34 eV, and without phonons nothing is absorbed between the two.", "The transition across r²SCAN's least direct gap, at a point near k = (0.32, 0, −0.05), is forbidden or nearly so: its Kane energy 2|p|²/m is under 0.01 eV. No transition at that point up to 3.0 eV higher has a mean Kane energy of 1 eV.", "The polarisations' onsets lie close together: their spread, from where one reaches 1 per μm to where all do, is 0.08 eV.", "Up to 10 eV, the mean ε₂, smoothed by 0.1 eV, has 5 peaks, of which the lowest in energy and the most prominent are 1.6 at 3.6 eV, 2.1 at 4.5 eV, 2.1 at 4.9 eV and 6.1 at 6.8 eV.", "The shift exceeds the gap that it corrects, so the strength of the absorption near the edge is uncertain.", "If this gap lies between the filled and the empty d levels of Cu, HSE06 may overstate it, since in pyrite it sets such levels over 1 eV farther apart than GW does (Zhang and Jiang, 2021, Front. Chem. 9, 747972). The onsets would then be too high, and the index too low.", "In hindsight, the test on AgO probably shows no error of HSE06's."], "on_the_method": {"known_error": "In our test on pyrite, in which so large a shift was set by d levels, this method put the edge of absorption over 1 eV too high."}}, "run_times": {"this_property": ["HSE06 single point with band energies (20 atoms, 48 k-points, bands at 5 k-points): 51 s on 16 vCPUs (Intel Xeon).", "r²SCAN single point with independent-particle optics (20 atoms, 60 k-points, 30-point k-mesh for the optics, 161 bands, k·p interpolation between the k-points): 97 s on 4 vCPUs (Intel Xeon).", "r²SCAN single point with independent-particle optics (20 atoms, 60 k-points, 1 k-point for the optics, 27 empty bands): 48 s on 4 vCPUs (Intel Xeon).", "Together these used 23 vCPU-minutes."]}}